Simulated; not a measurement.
{"material": "amorphous W₇₂Ti₂₈", "family": "amorphous metals", "design": {"base": "W", "second": "Ti", "second_percent": 28, "third": null, "third_percent": 0, "fourth": null, "fourth_percent": 0}, "nominal_atomic_percent": {"Ti": 28.0, "W": 72.0}, "method": "The learned potential PET-MAD-S 1.6 cooled 6 melts of about 100 atoms (starting temperature 2800 to 3300 K) at 23 to 210 K/ps, with its pressure corrected to DFT's, to 45% of their starting temperature, and then to 300 K in a few ps. r²SCAN then relaxed each glass's atoms and volume at 0 K. So fast a quench leaves more disorder than a real glass has, and the composition may really crystallise or unmix. VASP then calculated the cells in r²SCAN at one k-point, without spin. A cell counts as relaxed if no force is over 0.15 eV/Å. For the moduli, our DFT code relaxed the atoms of each cell further, to a tolerance of 0.01 eV/Å, in r²SCAN at one k-point, at VASP's volume and with spin treated as in VASP. In the cells that gave moduli, atoms moved by up to 0.32 Å, so some of the moduli are of a slightly different structure from the other values'. Our DFT code then relaxed the atoms again under each of six strains, at ±1%. A cell gives no moduli if an atom then moves by over 0.15 Å. The cells that stay elastic may be stiffer than the others. A standard error from two or three cells can be far too small. One k-point is coarse for a metal, so a finer mesh could move the moduli either way. The moduli are Voigt's averages, an upper bound. Neighbours are counted within the mean of their solid-angle shells, and their means are over the atoms. The mean bond length averages each kind of bond's median. The formation energy is from the elements' crystals and molecules, whose runs had their own cutoff and k-meshes, with no correction.", "check_against_measurements": {"summary": "Against measurements on amorphous metals, this method's mean error, and its root-mean-square error in a change, were: density 3% high and 9% (31 cases); Young's modulus 9% low and 17% (58 cases, and 2 with no value). Over amorphous materials of all sorts, they were 1% high and 2% for 50 bond lengths, and 1% high and 13% for 53 coordination numbers. No formation energy or thermal conductivity was compared. Magnetisations were compared almost only for alloys rich in Fe, Co and Ni. The spins start parallel, so a dilute alloy can keep a moment here and really be no ferromagnet, as Co₄₅Y₅₅ did, with 0.12 T. Moduli for which DFT relaxed the atoms under strain, as here, weren't compared with measurements. In those that were, a learned potential proposed how the atoms shift, which relaxes them less fully, and so gives stiffer values. So this record's method is probably further below measured moduli, on average, than that comparison shows.", "properties": {"density": {"bar": "missed, with an error in a change of 9%, against a bar of 5.5% and 80% for predicting no change", "least_change_taken_as_resolved": "10%"}, "Young's modulus": {"bar": "unchecked", "least_change_taken_as_resolved": "22%"}}}, "caution": "Some of these results are doubtful; see the notes after them.", "density_g_per_cm3": {"mean": 14.65, "standard_error": 0.024, "cells": 5}, "youngs_modulus_gpa": {"mean": 156.874, "standard_error": 4.03, "cells": 3}, "mean_coordination": {"mean": 12.832, "standard_error": 0.041, "cells": 5}, "mean_bond_length_angstrom": {"mean": 2.894, "standard_error": 0.003, "cells": 5}, "formation_energy_ev_per_atom": {"mean": 0.281, "standard_error": 0.012, "cells": 5}, "reuss_lower_bound_on_youngs_modulus_gpa": 150.891, "neighbours": {"Ti": {"Ti": {"number": 3.371, "median_distance_angstrom": 2.945}, "W": {"number": 9.55, "median_distance_angstrom": 2.91}}, "W": {"Ti": {"number": 3.714, "median_distance_angstrom": 2.91}, "W": {"number": 9.083, "median_distance_angstrom": 2.874}}}, "notes_on_the_results": {"remarks": ["4 of the 6 melts showed Bragg peaks at first, and ended amorphous only when cooled again, faster.", "1 of the 6 melts ended with crystallites or stacked layers, and is left out.", "Cell 3 gave no elastic constants. An atom moved by over 0.15 Å under a strain of 1%, which doesn't count as elastic.", "Cell 4 gave no elastic constants. An atom moved by over 0.15 Å under a strain of 1%, which doesn't count as elastic."]}, "run_times": ["tight r²SCAN relaxation in our DFT code, 5 runs (100 atoms): 28 to 54 s each on 16 vCPUs (AMD EPYC).", "r²SCAN relaxations in our DFT code at a strain of each sign, 26 runs (100 atoms): 52 to 367 s each on 16 vCPUs (AMD EPYC, Intel Xeon)."]}